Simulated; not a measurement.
{"formula": "SrLaAgTe3", "space_group": "Cmcm", "property": "shifts of the vibrations at Γ with pressure", "method": {"name": "harmonic modes at Γ, from force constants by displacements in r²SCAN+rVV10, in cells with 2% less and more volume, with the shape and atoms relaxed", "program": "The DFT code, with our own scripts for the modes and their slopes", "known_error": "In our tests on 14 insulators without moments, half of 62 measured slopes, all under 10 cm⁻¹ per GPa, were met within 0.4, and nine in ten within 1.1."}, "notes": ["A Grüneisen parameter is −d ln ν/d ln V, and a slope is that times the frequency over the bulk modulus, both at zero pressure and 0 K.", "Under 50 cm⁻¹ neither a Grüneisen parameter nor a slope counts as a value, since a small error in the forces can change them much.", "In our tests, two codes' Grüneisen parameters differed by up to 0.15 for lines above 170 cm⁻¹, and mostly by up to 0.4 for those from 90 to 150, and none under 90 was compared. For a line near 90 cm⁻¹ that pressure softens fast, they were −5.9 and −4.4.", "Polar modes are taken at their transverse frequencies.", "Wavevectors q are in the reciprocal axes of the conventional cell. After ≡ comes the shortest equivalent one.", "The values leave out spin–orbit coupling.", "The remaining notes are on the crystal's structure and ground state.", "r²SCAN+rVV10 puts Cu's and Ag's filled d levels too high, so such a compound's gap is typically 0.6 to 1.1 eV too narrow, and can close.", "With spin–orbit coupling a gap in r²SCAN+rVV10 is usually too narrow, so it needn't be nearer the real one than the gap without."], "caution": "Some of these results are doubtful; see the notes after them.", "structure": {"cell": {"a": 4.508, "b": 14.776, "c": 11.766}, "sites": [["Ag", "4c", 0, 0.4744, 0.25], ["Sr", "4c", 0, 0.7579, 0.25], ["La", "4a", 0, 0, 0], ["Te", "4c", 0, 0.0909, 0.25], ["Te", "8f", 0, 0.3536, 0.0668]], "relaxed_in": "r²SCAN+rVV10", "starting_structure": "a calculated one from the Alexandria database"}, "values": {"highest_mode_slope_cm-1_per_GPa": 3.0, "highest_mode_gruneisen_parameter": 0.8, "least_gruneisen_parameter_of_modes_from_50_cm-1": 0.8, "modes": [{"frequency_cm-1": 29, "symmetry": "B1u", "allowed_in": "infrared", "gruneisen_parameter": null, "slope_cm-1_per_GPa": null, "kinetic_energy_and_motion": "Te 45%, La 30%, Sr 24%"}, {"frequency_cm-1": 43, "symmetry": "B1g", "allowed_in": "Raman", "gruneisen_parameter": null, "slope_cm-1_per_GPa": null, "kinetic_energy_and_motion": "Ag 54%, Te 36%"}, {"frequency_cm-1": 45, "symmetry": "Au", "allowed_in": "neither Raman nor infrared", "gruneisen_parameter": null, "slope_cm-1_per_GPa": null, "kinetic_energy_and_motion": "Te 58%, La 42%"}, {"frequency_cm-1": 47, "symmetry": "B3g", "allowed_in": "Raman", "gruneisen_parameter": null, "slope_cm-1_per_GPa": null, "kinetic_energy_and_motion": "Te 50%, Sr 25%, Ag 25%"}, {"frequency_cm-1": 50, "symmetry": "Ag", "allowed_in": "Raman", "gruneisen_parameter": null, "slope_cm-1_per_GPa": null, "kinetic_energy_and_motion": "Te 45%, Ag 44%"}, {"frequency_cm-1": 53, "symmetry": "B3u", "allowed_in": "infrared", "gruneisen_parameter": 1.4, "slope_cm-1_per_GPa": 1.9, "kinetic_energy_and_motion": "Ag 50%, Te 37%"}, {"frequency_cm-1": 60, "symmetry": "B1u", "allowed_in": "infrared", "gruneisen_parameter": 1.0, "slope_cm-1_per_GPa": 1.5, "kinetic_energy_and_motion": "Te 48%, Ag 33%, La 19%"}, {"frequency_cm-1": 63, "symmetry": "B2u", "allowed_in": "infrared", "gruneisen_parameter": 1.3, "slope_cm-1_per_GPa": 2.1, "kinetic_energy_and_motion": "Te 46%, Ag 34%, La 15%"}, {"frequency_cm-1": 69, "symmetry": "B3g", "allowed_in": "Raman", "gruneisen_parameter": 1.4, "slope_cm-1_per_GPa": 2.5, "kinetic_energy_and_motion": "Sr 40%, Ag 40%, Te 20%"}, {"frequency_cm-1": 75, "symmetry": "B1g", "allowed_in": "Raman", "gruneisen_parameter": 1.6, "slope_cm-1_per_GPa": 3.2, "kinetic_energy_and_motion": "Te 44%, Sr 40%, Ag 17%"}, {"frequency_cm-1": 83, "symmetry": "Ag", "allowed_in": "Raman", "gruneisen_parameter": 1.1, "slope_cm-1_per_GPa": 2.4, "kinetic_energy_and_motion": "Sr 60%, Te 31%"}, {"frequency_cm-1": 86, "symmetry": "B1u", "allowed_in": "infrared", "gruneisen_parameter": 2.2, "slope_cm-1_per_GPa": 5.0, "kinetic_energy_and_motion": "Sr 63%, Te 23%"}, {"frequency_cm-1": 89, "symmetry": "B3u", "allowed_in": "infrared", "gruneisen_parameter": 1.9, "slope_cm-1_per_GPa": 4.6, "kinetic_energy_and_motion": "Sr 60%, La 29%"}, {"frequency_cm-1": 92, "symmetry": "B2u", "allowed_in": "infrared", "gruneisen_parameter": 1.1, "slope_cm-1_per_GPa": 2.7, "kinetic_energy_and_motion": "Te 45%, Sr 44%"}, {"frequency_cm-1": 92, "symmetry": "B2g", "allowed_in": "Raman", "gruneisen_parameter": 1.4, "slope_cm-1_per_GPa": 3.5, "kinetic_energy_and_motion": "Te 100%"}, {"frequency_cm-1": 105, "symmetry": "B3g", "allowed_in": "Raman", "gruneisen_parameter": 2.0, "slope_cm-1_per_GPa": 5.5, "kinetic_energy_and_motion": "Te 87%"}, {"frequency_cm-1": 106, "symmetry": "B1g", "allowed_in": "Raman", "gruneisen_parameter": 1.8, "slope_cm-1_per_GPa": 4.9, "kinetic_energy_and_motion": "Te 60%, Sr 29%"}, {"frequency_cm-1": 106, "symmetry": "B2u", "allowed_in": "infrared", "gruneisen_parameter": 1.6, "slope_cm-1_per_GPa": 4.6, "kinetic_energy_and_motion": "La 50%, Ag 20%, Sr 15%"}, {"frequency_cm-1": 107, "symmetry": "Au", "allowed_in": "neither Raman nor infrared", "gruneisen_parameter": 1.3, "slope_cm-1_per_GPa": 3.7, "kinetic_energy_and_motion": "La 58%, Te 42%"}, {"frequency_cm-1": 112, "symmetry": "B1u", "allowed_in": "infrared", "gruneisen_parameter": 1.2, "slope_cm-1_per_GPa": 3.7, "kinetic_energy_and_motion": "Te 41%, La 30%, Ag 29%; stretches Ag–Te"}, {"frequency_cm-1": 113, "symmetry": "B3u", "allowed_in": "infrared", "gruneisen_parameter": 1.5, "slope_cm-1_per_GPa": 4.5, "kinetic_energy_and_motion": "Te 51%, La 32%"}, {"frequency_cm-1": 115, "symmetry": "Ag", "allowed_in": "Raman", "gruneisen_parameter": 1.3, "slope_cm-1_per_GPa": 4.0, "kinetic_energy_and_motion": "Te 79%, Sr 21%"}, {"frequency_cm-1": 120, "symmetry": "B1g", "allowed_in": "Raman", "gruneisen_parameter": 1.8, "slope_cm-1_per_GPa": 5.7, "kinetic_energy_and_motion": "Te 60%, Sr 21%, Ag 19%; stretches Ag–Te"}, {"frequency_cm-1": 120, "symmetry": "B2u", "allowed_in": "infrared", "gruneisen_parameter": 1.6, "slope_cm-1_per_GPa": 5.0, "kinetic_energy_and_motion": "Te 72%, Sr 19%"}, {"frequency_cm-1": 121, "symmetry": "B3u", "allowed_in": "infrared", "gruneisen_parameter": 1.7, "slope_cm-1_per_GPa": 5.4, "kinetic_energy_and_motion": "Te 57%, Sr 21%, Ag 17%; stretches Ag–Te"}, {"frequency_cm-1": 123, "symmetry": "Ag", "allowed_in": "Raman", "gruneisen_parameter": 1.5, "slope_cm-1_per_GPa": 4.8, "kinetic_energy_and_motion": "Te 82%"}, {"frequency_cm-1": 125, "symmetry": "B3g", "allowed_in": "Raman", "gruneisen_parameter": 1.2, "slope_cm-1_per_GPa": 4.1, "kinetic_energy_and_motion": "Te 82%, Sr 18%"}, {"frequency_cm-1": 127, "symmetry": "B1u", "allowed_in": "infrared", "gruneisen_parameter": 2.5, "slope_cm-1_per_GPa": 8.2, "kinetic_energy_and_motion": "Te 53%, La 40%"}, {"frequency_cm-1": 133, "symmetry": "Ag", "allowed_in": "Raman", "gruneisen_parameter": 1.1, "slope_cm-1_per_GPa": 3.8, "kinetic_energy_and_motion": "Te 63%, Ag 36%; stretches Ag–Te"}, {"frequency_cm-1": 133, "symmetry": "B3g", "allowed_in": "Raman", "gruneisen_parameter": 1.1, "slope_cm-1_per_GPa": 3.8, "kinetic_energy_and_motion": "Te 60%, Ag 35%; stretches Ag–Te"}, {"frequency_cm-1": 140, "symmetry": "B1u", "allowed_in": "infrared", "gruneisen_parameter": 1.0, "slope_cm-1_per_GPa": 3.7, "kinetic_energy_and_motion": "La 50%, Te 37%"}, {"frequency_cm-1": 143, "symmetry": "B2u", "allowed_in": "infrared", "gruneisen_parameter": 1.2, "slope_cm-1_per_GPa": 4.6, "kinetic_energy_and_motion": "Te 37%, La 35%, Ag 26%; stretches Ag–Te"}, {"frequency_cm-1": 148, "symmetry": "B2u", "allowed_in": "infrared", "gruneisen_parameter": 0.8, "slope_cm-1_per_GPa": 3.0, "kinetic_energy_and_motion": "La 62%, Te 33%"}], "bulk_modulus_GPa": 38, "percent_change_of_axes_for_1_percent_of_volume": {"a": 0.26, "b": 0.36, "c": 0.38}}, "ground_state": {"method": "r²SCAN+rVV10", "program": "dft", "energy_above_hull_meV_per_atom": 15, "magnetic_order": "none"}, "notes_on_the_results": {"notes": ["Its harmonic spectrum, by frozen waves, has a mode of 15i cm⁻¹ at the zone-boundary point q = (1, 0, 0) ≡ (0, 1, 0), so the crystal may distort at 0 K, and all of this is for the undistorted structure."]}, "run_times": {"this_property": ["r²SCAN+rVV10 relaxation in a fixed cell, 6 runs (12 atoms, 120 k-points): from 11 s (1 step) to 40 s (4 steps) on 16 vCPUs (AMD EPYC), summing to 2.3 min.", "r²SCAN+rVV10 finite-difference Γ-point phonons with their ground state, 3 runs (12 atoms, 48 k-points): 1.9 to 2.4 min each on 16 vCPUs (Intel Xeon), summing to 6.1 min.", "Together these used 2.2 vCPU-hours."]}}